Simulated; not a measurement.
{"material": "amorphous SiO₂/largely crystalline HfO₂ with an oxide layer of 75% Ac and 25% Pm", "family": "dipole layers between amorphous silica and largely crystalline hafnia", "design": {"dopant": "Ac", "codopant": "Pm", "share": 25}, "added_cations_1e14_per_cm2": {"Ac": 5.44, "Pm": 1.81}, "method": "Learned potentials made this structure. NEP89 quenched the two films, and PET-MAD relaxed them, and then, with every mass set to 25 u, melted the middle of the stack at 5000 K, held it at 3200 K for 4.5 ps, cooled it to 1400 K in 9 ps and then to 100 K, and relaxed it. r²SCAN in our DFT code at 500 eV (PAW, Γ point, dipole correction) then relaxed it for up to 12 steps, towards 0.12 eV/Å. Atoms tagged 0 stayed where the potentials put them, and those tagged 2 moved as one body. The undoped stacks' and crystalline oxides' values were calculated beforehand in our DFT code, with the same PAW files. A threshold shift is the vacuum step of a blank, which is the same stack with a layer of HfO₂, less this stack's. The learned potential is poor for open 4f shells, so it melted La in place of Pm, and only the DFT relaxation tells the two apart. There Pm is trivalent, with its 4f electrons held in the core, so their levels are left out of the gap.", "check_against_measurements": "This method missed its check: for six elements, differences between mean shifts were 0.32 V off, where 0.25 was allowed and predicting no change gives 0.44. That supports a large change's direction, and not its size. The other quantities are unchecked. No measured shift was compared for Ac. No measured shift was compared for Pm.", "limits": "There is no silicon channel, gate metal or fixed charge, and the layer was put at the interface by hand. The potentials have no explicit long-range electrostatics. PET-MAD's energies favour large dipoles more than r²SCAN's do, so it probably exaggerates differences between layers. The slab's free faces can set its gap. The melt's height is fixed by an assumed volume for each oxide, which the added thickness mostly repeats.", "note": "This is one small glass. Its step scatters from glass to glass by 0.6 to 1.2 V, depending on the layer, so only the mean of many is a prediction. A state's shares are as our DFT code divides it among the atoms, and another division would give other shares.", "caution": "Some of these results are doubtful; see the notes after them.", "zero_of_the_shifts": "The blank only adds HfO₂ to HfO₂, which should shift nothing, yet its vacuum step lies 0.26 ± 0.05 V from that of the stack with no layer, for an unknown cause. So the zero of these shifts is unsure by about that much, and those from the blank were mostly more negative than the measured ones.", "threshold_shift_of_all_cells_V": {"mean": -0.536, "standard_error": 0.059, "cells": 127, "mean_from_the_stack_with_no_layer": -0.267}, "r2SCAN": {"vacuum_step_hafnia_less_silica_eV": -1.994, "slab_gap_eV": 3.985, "highest_filled_state_shares": {"O": 0.93, "Si": 0.01, "Hf": 0.01, "Ac": 0.06, "Pm": 0.0}, "lowest_empty_state_shares": {"O": 0.4, "Si": 0.0, "Hf": 0.6, "Ac": 0.0, "Pm": 0.0}, "threshold_shift_V": 0.435, "largest_force_left_eV_per_angstrom": 0.064, "dopants": {"Ac": {"effective_coordination_number": 5.57, "oxygen_bond_angstrom": 2.535, "share_of_its_oxygens_on_Si": 0.42, "share_of_its_oxygens_on_Hf": 0.54}, "Pm": {"effective_coordination_number": 4.51, "oxygen_bond_angstrom": 2.325, "share_of_its_oxygens_on_Si": 0.7, "share_of_its_oxygens_on_Hf": 0.2}}, "Si_O_Si_bridges": 42, "oxygens_on_one_Si": 12, "O_O_bonds": 0}, "structure_from_the_learned_potentials": {"cell_angstrom": [10.5, 10.5, 30.0], "elements": "O O Si O O O O Si Si O O Si O O O Si O O Si Si Si O O Si O O O Si O O Si Si O O O O O Si Si O O O Si Si O O Si O O Si O O O O O O O O O Si O Si Si O O O O Si Si O O Si O Hf O Hf O Hf Hf O O Hf Hf O O O O Hf O O O O O O O Hf O Hf O Hf O Hf O O Hf O O Hf O O O Hf O Hf O O O O O Hf O O O Hf O O O O Hf Hf O Hf Hf Hf O O O Hf O O O O O Hf Ac O O O Pm Ac O O O O Ac Ac O Ac O Ac Pm O O O", "tags": "01110100010100111001001000001100110001001010111011101010000110101111011111221112112122221122211211111212211122222222111112111212122112122221122211111111111111111111", "positions_angstrom": [[2.293, 9.936, 7.256], [6.133, 8.573, 12.381], [5.166, 4.409, 11.787], [2.451, 6.074, 10.402], [10.026, 10.475, 7.461], [6.06, 4.514, 10.413], [7.614, 9.796, 6.152], [3.198, 8.731, 6.662], [0.568, 2.601, 8.729], [5.138, 10.19, 14.092], [9.346, 1.275, 5.364], [7.153, 7.261, 16.094], [1.461, 1.271, 8.737], [9.196, 4.045, 5.496], [7.786, 10.352, 13.83], [6.255, 6.02, 9.809], [5.414, 5.845, 12.623], [6.15, 9.936, 8.308], [1.002, 10.329, 8.156], [8.044, 1.511, 13.73], [3.392, 6.002, 7.538], [3.493, 7.612, 7.815], [9.326, 1.938, 14.65], [0.441, 7.893, 5.862], [5.853, 1.203, 6.346], [0.282, 7.858, 7.503], [1.754, 5.787, 7.605], [6.083, 5.442, 6.804], [7.334, 6.685, 10.88], [5.343, 0.403, 10.742], [0.398, 6.431, 8.314], [9.341, 2.633, 6.285], [5.339, 3.243, 12.828], [3.667, 3.941, 11.102], [2.081, 8.043, 5.59], [0.166, 2.857, 7.187], [4.703, 9.292, 6.18], [2.858, 4.592, 9.835], [6.062, 10.117, 6.692], [10.09, 9.16, 5.28], [1.424, 4.84, 14.86], [6.029, 2.026, 8.807], [1.434, 6.161, 13.908], [9.2, 10.286, 6.056], [1.048, 9.435, 9.514], [1.532, 3.737, 9.432], [0.984, 9.763, 11.094], [9.614, 5.577, 7.718], [7.892, 0.529, 9.961], [6.467, 9.338, 13.774], [9.847, 2.315, 9.827], [6.267, 6.156, 8.246], [2.924, 6.79, 13.977], [4.55, 5.86, 6.337], [2.126, 10.499, 11.957], [10.116, 6.56, 5.35], [7.469, 5.895, 6.03], [5.995, 3.833, 6.807], [8.076, 2.392, 7.265], [6.322, 0.561, 9.504], [8.151, 7.256, 19.132], [9.087, 5.544, 6.141], [9.061, 1.238, 10.805], [3.85, 4.76, 8.508], [10.093, 0.081, 11.346], [1.086, 8.215, 11.713], [5.037, 6.998, 10.391], [1.126, 6.695, 11.112], [6.465, 2.39, 7.29], [8.368, 1.882, 12.166], [0.086, 6.571, 9.879], [5.971, 7.139, 11.74], [8.23, 9.916, 19.014], [8.136, 0.621, 20.653], [4.634, 0.5, 22.71], [8.126, 1.762, 24.289], [3.424, 9.731, 16.346], [1.183, 5.877, 20.688], [2.858, 3.639, 18.956], [6.372, 2.913, 24.718], [4.605, 4.802, 18.948], [0.245, 6.309, 16.534], [9.872, 4.347, 23.187], [4.246, 2.27, 19.546], [4.633, 5.749, 22.705], [9.878, 0.471, 24.663], [1.122, 0.505, 22.706], [4.628, 7.009, 24.286], [0.745, 9.982, 19.01], [6.141, 5.974, 16.121], [9.881, 8.162, 24.716], [8.129, 8.478, 22.903], [4.63, 8.476, 22.898], [2.882, 4.558, 21.0], [3.012, 1.506, 14.483], [4.626, 1.762, 24.289], [6.571, 1.826, 20.422], [4.571, 6.148, 20.523], [6.409, 9.802, 21.029], [6.104, 3.416, 19.284], [10.141, 4.41, 16.962], [1.123, 1.762, 24.288], [2.295, 6.6, 16.912], [1.122, 3.229, 22.896], [1.125, 7.012, 24.283], [2.865, 10.363, 20.857], [2.717, 7.129, 20.451], [9.995, 3.419, 18.97], [6.382, 0.471, 24.661], [4.625, 3.223, 22.894], [2.875, 5.72, 24.648], [9.878, 9.599, 23.19], [8.121, 5.755, 22.706], [2.874, 4.342, 23.184], [8.123, 3.228, 22.898], [1.117, 5.753, 22.703], [9.43, 2.028, 17.566], [1.123, 4.85, 18.955], [6.357, 7.105, 20.817], [6.417, 8.483, 19.205], [8.045, 4.305, 19.003], [2.876, 8.159, 24.714], [1.384, 2.282, 19.312], [4.763, 0.58, 20.518], [9.851, 4.56, 20.952], [6.376, 5.72, 24.662], [10.073, 7.105, 20.755], [6.376, 8.161, 24.72], [9.742, 8.534, 19.439], [6.381, 9.595, 23.192], [8.134, 0.504, 22.708], [0.965, 0.699, 20.528], [8.09, 5.828, 20.571], [6.374, 4.346, 23.189], [0.64, 10.498, 15.648], [9.873, 2.913, 24.716], [2.876, 0.47, 24.657], [8.127, 7.009, 24.29], [2.874, 2.911, 24.714], [6.356, 4.608, 21.005], [9.646, 1.879, 20.382], [1.128, 8.479, 22.892], [9.872, 5.721, 24.658], [2.879, 9.595, 23.189], [4.768, 1.152, 16.109], [0.077, 7.874, 17.757], [8.638, 6.571, 16.132], [9.85, 9.867, 21.113], [3.841, 5.471, 15.825], [7.852, 3.928, 16.108], [6.934, 8.101, 14.703], [6.225, 2.832, 17.394], [0.845, 5.796, 12.433], [4.798, 7.389, 18.864], [9.095, 10.403, 16.521], [2.798, 8.638, 18.298], [3.05, 3.347, 16.972], [2.266, 9.366, 14.367], [0.487, 7.231, 14.72], [1.085, 2.467, 15.578], [4.049, 1.419, 12.219], [6.902, 8.466, 17.162], [5.02, 10.082, 18.836], [6.846, 2.119, 14.65]]}, "structure_after_r2SCAN": {"cell_angstrom": [10.5, 10.5, 30.0], "elements": "O O Si O O O O Si Si O O Si O O O Si O O Si Si Si O O Si O O O Si O O Si Si O O O O O Si Si O O O Si Si O O Si O O Si O O O O O O O O O Si O Si Si O O O O Si Si O O Si O Hf O Hf O Hf Hf O O Hf Hf O O O O Hf O O O O O O O Hf O Hf O Hf O Hf O O Hf O O Hf O O O Hf O Hf O O O O O Hf O O O Hf O O O O Hf Hf O Hf Hf Hf O O O Hf O O O O O Hf Ac O O O Pm Ac O O O O Ac Ac O Ac O Ac Pm O O O", "tags": "01110100010100111001001000001100110001001010111011101010000110101111011111221112112122221122211211111212211122222222111112111212122112122221122211111111111111111111", "positions_angstrom": [[2.293, 9.936, 7.256], [6.316, 8.455, 12.288], [5.157, 4.312, 11.76], [2.467, 6.095, 10.359], [10.026, 10.475, 7.461], [6.033, 4.397, 10.368], [7.614, 9.796, 6.152], [3.198, 8.731, 6.662], [0.568, 2.601, 8.729], [5.238, 10.062, 13.959], [9.346, 1.275, 5.364], [7.132, 7.053, 16.005], [1.461, 1.271, 8.737], [9.196, 4.045, 5.496], [7.902, 10.192, 13.753], [6.271, 5.904, 9.794], [5.507, 5.729, 12.608], [6.15, 9.936, 8.308], [1.002, 10.329, 8.156], [8.086, 1.361, 13.679], [3.392, 6.002, 7.538], [3.493, 7.612, 7.815], [9.36, 1.795, 14.591], [0.441, 7.893, 5.862], [5.853, 1.203, 6.346], [0.282, 7.858, 7.503], [1.754, 5.787, 7.605], [6.083, 5.442, 6.804], [7.402, 6.512, 10.834], [5.428, 0.369, 10.767], [0.398, 6.431, 8.314], [9.341, 2.633, 6.285], [5.311, 3.131, 12.786], [3.635, 3.949, 11.112], [2.081, 8.043, 5.59], [0.166, 2.857, 7.187], [4.703, 9.292, 6.18], [2.855, 4.59, 9.834], [6.062, 10.117, 6.692], [10.09, 9.16, 5.28], [1.437, 4.665, 14.786], [6.029, 2.026, 8.807], [1.474, 5.997, 13.857], [9.2, 10.286, 6.056], [1.078, 9.413, 9.492], [1.522, 3.751, 9.416], [1.049, 9.758, 11.068], [9.614, 5.577, 7.718], [7.941, 0.503, 9.892], [6.573, 9.203, 13.689], [9.852, 2.322, 9.824], [6.267, 6.156, 8.246], [2.984, 6.572, 13.947], [4.55, 5.86, 6.337], [2.233, 10.475, 11.883], [10.116, 6.56, 5.35], [7.469, 5.895, 6.03], [5.995, 3.833, 6.807], [8.076, 2.392, 7.265], [6.353, 0.558, 9.5], [8.142, 7.03, 19.087], [9.087, 5.544, 6.141], [9.09, 1.203, 10.768], [3.85, 4.76, 8.508], [10.162, 0.088, 11.316], [1.114, 8.206, 11.704], [5.093, 6.904, 10.409], [1.144, 6.688, 11.091], [6.465, 2.39, 7.29], [8.37, 1.806, 12.129], [0.086, 6.574, 9.874], [6.078, 7.006, 11.719], [8.219, 9.699, 18.946], [8.14, 0.397, 20.574], [4.629, 0.28, 22.642], [8.121, 1.542, 24.22], [3.526, 9.423, 16.257], [1.181, 5.647, 20.617], [2.869, 3.434, 18.878], [6.367, 2.693, 24.649], [4.617, 4.59, 18.912], [0.259, 6.104, 16.456], [9.867, 4.127, 23.118], [4.246, 2.054, 19.479], [4.628, 5.53, 22.636], [9.874, 0.251, 24.595], [1.117, 0.285, 22.637], [4.623, 6.789, 24.218], [0.713, 9.769, 18.948], [6.072, 5.807, 16.001], [9.876, 7.942, 24.647], [8.124, 8.258, 22.834], [4.625, 8.256, 22.829], [2.87, 4.324, 20.951], [3.082, 1.27, 14.477], [4.621, 1.542, 24.22], [6.575, 1.596, 20.35], [4.571, 5.937, 20.458], [6.406, 9.579, 20.975], [6.107, 3.199, 19.228], [10.162, 4.211, 16.908], [1.118, 1.542, 24.219], [2.281, 6.358, 16.9], [1.118, 3.009, 22.828], [1.12, 6.793, 24.214], [2.862, 10.154, 20.785], [2.713, 6.9, 20.414], [9.995, 3.182, 18.875], [6.377, 0.251, 24.592], [4.62, 3.004, 22.826], [2.87, 5.5, 24.58], [9.873, 9.379, 23.121], [8.116, 5.535, 22.637], [2.869, 4.123, 23.115], [8.118, 3.008, 22.83], [1.112, 5.533, 22.634], [9.412, 1.826, 17.512], [1.127, 4.606, 18.906], [6.363, 6.881, 20.765], [6.41, 8.256, 19.135], [8.056, 4.099, 18.969], [2.871, 7.94, 24.646], [1.406, 2.042, 19.208], [4.766, 0.367, 20.434], [9.86, 4.338, 20.926], [6.371, 5.5, 24.594], [10.078, 6.879, 20.684], [6.371, 7.941, 24.651], [9.729, 8.306, 19.367], [6.376, 9.375, 23.123], [8.129, 0.284, 22.639], [0.96, 0.482, 20.434], [8.097, 5.597, 20.501], [6.369, 4.126, 23.12], [0.69, 10.304, 15.642], [9.868, 2.694, 24.647], [2.871, 0.25, 24.588], [8.122, 6.79, 24.222], [2.87, 2.691, 24.646], [6.359, 4.382, 20.967], [9.649, 1.653, 20.315], [1.123, 8.259, 22.824], [9.867, 5.501, 24.59], [2.874, 9.375, 23.121], [4.827, 0.903, 16.119], [0.051, 7.644, 17.696], [8.608, 6.334, 16.039], [9.839, 9.637, 21.055], [3.8, 5.283, 15.77], [7.87, 3.752, 16.027], [6.99, 7.978, 14.655], [6.259, 2.615, 17.364], [0.867, 5.735, 12.37], [4.786, 7.178, 18.828], [9.097, 10.183, 16.411], [2.772, 8.439, 18.226], [3.111, 3.223, 16.903], [2.313, 9.189, 14.275], [0.534, 7.072, 14.671], [1.114, 2.272, 15.523], [4.196, 1.213, 12.366], [6.91, 8.222, 17.117], [5.03, 9.878, 18.768], [6.856, 1.897, 14.594]]}, "notes_on_the_results": {"known_limit": "Where our DFT code holds a lanthanide's 4f shell in the core, it uses pslibrary's PAW files with an added f projector. That projector was set by agreement with VASP, so a repeat in VASP isn't wholly independent. "}, "run_times": ["melt and quench of 2 cells with the learned potential PET-MAD, 64 runs (164 atoms): 2,032 to 6,404 s each on 4 vCPUs (AMD EPYC, Intel Xeon).", "r²SCAN relaxation in our DFT code, 127 runs (164 atoms): 385 to 2,608 s each on 16 vCPUs (AMD EPYC, Intel Xeon).", "HSE06 single point in our DFT code, 4 runs (164 atoms): 927 to 1,540 s each on 16 vCPUs (AMD EPYC)."]}